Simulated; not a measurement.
{"formula": "NiRhTe4", "space_group": "P2/m", "property": "plasma frequency and Fermi velocity", "method": {"name": "r²SCAN+rVV10", "program": "The DFT code and BoltzTraP2 26.3.1", "known_error": "In our tests on 28 metals, its plasma frequencies missed the measured ones by 13% in the median and were mostly too high, most of all in the magnets Fe and FeSn, at 1.7 and 2.6 times the measured."}, "notes": ["BoltzTraP2 interpolated the bands from 1062 irreducible k-points. The sums over the Fermi surface are at 300 K, without spin–orbit coupling. The plasma frequency is Drude's, unscreened. All electrons are taken to have one mean free path λ, which isn't calculated. Correlations that make electrons heavier are left out."], "values": {"plasma_frequency_eV": 3.97, "rms_fermi_velocity_1e5_m_per_s": 6.7, "resistivity_times_mean_free_path_1e-16_ohm_m2": 22.2, "lowest_plasma_frequency_eV": 3.05, "highest_plasma_frequency_eV": 4.46, "resistivity_times_mean_free_path_along_best_axis_1e-16_ohm_m2": 18.4, "resistivity_times_mean_free_path_along_worst_axis_1e-16_ohm_m2": 34.7}, "structure": {"cell": {"a": 5.296, "b": 3.915, "c": 6.767, "beta": 89.79}, "sites": [["Ni", "1a", 0, 0, 0], ["Rh", "1f", 0, 0.5, 0.5], ["Te", "2m", 0.2566, 0, 0.6687], ["Te", "2n", 0.2392, 0.5, 0.1592]], "relaxed_in": "r²SCAN+rVV10", "starting_structure": "a calculated one from the Alexandria database"}, "ground_state": {"method": "r²SCAN+rVV10", "program": "dft", "energy_above_hull_meV_per_atom": 4, "magnetic_order": "none"}, "notes_on_the_results": {"notes": ["The plasma frequency is 4.46 eV along b, 4.24 at 10° from the normal to the ab plane and 3.05 at 10° from a, with a root mean square of 3.97. On their own k-mesh, these sums have 0.31 states per eV and atom at the Fermi level.", "The resistivity times λ is 18.4 × 10⁻¹⁶ Ω m² along b, 19.4 at 11° from the normal to the ab plane and 34.7 at 11° from a, with a harmonic mean of 22.2."]}, "run_times": {"this_property": ["r²SCAN+rVV10 single point with band energies, 5 runs (6 atoms, 300 k-points): from 5 s (bands at 155 k-points) to 36 s (bands at 1,062 k-points) on 16 vCPUs, summing to 78 s.", "BoltzTraP2, band interpolation and Boltzmann transport, 3 runs (6 atoms, 6 bands): from 7 s (155 irreducible k-points) to 11 s (1,062 irreducible k-points) on 4 vCPUs (AMD EPYC), summing to 26 s.", "Together these used 23 vCPU-minutes."]}}